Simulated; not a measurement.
{"material": "monolayer GaS on 1T-TaS₂", "family": "contacts to monolayer semiconductors", "design": {"channel": "GaS", "contact": "1T-TaS2", "face": null}, "system": "monolayer GaS on 1T-TaS₂", "channel": "GaS", "contact": "1T-TaS₂", "contact_structure": "1T", "contact_face": "(0001)", "method": "One unstrained sheet on a slab of the contact, relaxed in r²SCAN+rVV10 by our DFT code, with 0.1 eV of Gaussian smearing, from a structure that the learned potential PET-MAD had chosen and relaxed. The Fermi level and the electrostatic potential are from r²SCAN+rVV10 single points in our DFT code. The work of separation is from r²SCAN+rVV10 single points on the whole and its two parts, in our DFT code. The free sheet's HSE06 band edges, from our DFT code, with corrections for spin–orbit coupling and the k-mesh from r²SCAN+rVV10 in VASP 6.6.1 (our patched build), are placed by the electrostatic potential at the sheet's innermost atoms. The values are the cells' weighted mean. The contact's top face has distorted and its underside hasn't, so the change in the vacuum level is counted from that top face, with the sheet removed and the contact's atoms left in place. That face's work function is from a single point on each bare slab, in r²SCAN+rVV10 in our DFT code, and wasn't checked against experiment.", "check_against_measurements": {"summary": "Against published spectra of 18 monolayers on clean conductors (such as those of Bruix et al.), hole barriers were 0.20 eV off (root mean square, and 0.64 at worst), and the change from one channel to another 0.13 eV off, while three monolayer transistors' electron barriers (Xing et al. and Liu et al.) were 0.16 to 0.63 eV under the calculated ones. The change from one contact to another is much less sure: in those spectra it was 0.23 eV off, no better than predicting no change (0.20), and in devices, mostly of thicker flakes that were calculated as one sheet, it was 0.34 eV off against 0.42, a gain that rests on one laboratory's series, with only 5 of 14 large calculated changes measured at half their size or more. One more measured contact gave no result, as its relaxation didn't settle. A later comparison, with one spectrum each of MoSSe, WSSe, PtTe₂, phosphorene, arsenene and PbI₂ (such as that of Sakano et al.), was worse: their hole barriers were 0.38 eV off (0.73 for phosphorene), and a change of channel 0.41 eV, against 0.73 for predicting none. Beyond those, only the dichalcogenides of Mo and W, PtSe₂, InSe and GaSe were compared. The other properties, the metallic compounds and most of the other contacts weren't.", "properties": {"electron barrier": {"bar": "missed, with an error of 0.23 eV in a change of contact in spectra, against 0.20 for predicting no change, though it met the bar in devices and, over all the spectra, for a change of channel", "least_change_taken_as_resolved": "0.45 eV"}, "hole barrier": {"bar": "missed, with an error of 0.23 eV in a change of contact in spectra, against 0.20 for predicting no change, though it met the bar in devices and, over all the spectra, for a change of channel", "least_change_taken_as_resolved": "0.45 eV"}}, "failed": {"a barrier's change between two contacts, against spectra": "an error in a change of 0.23 eV, against a bar of 0.40 and 0.20 for predicting no change, though it beat that against devices"}}, "limits": "This is an ideal, clean and static contact to an undoped sheet, unlike a metal that is evaporated straight onto one. The free sheet's edges are moved rigidly, which leaves out the contact's screening of the gap and the mixing of their states. Barriers read from transistors can be far lower. Only pure Fe, Co and Ni have spin, and no charge density wave is looked for, though a contact's free top layer can relax into one. The sheet can shift one thin slab's work function by up to about 0.3 eV.", "definitions": "The electron barrier is the sheet's conduction edge less the Fermi level, and the hole barrier the Fermi level less its valence edge. The spacing is between the two facing planes of atoms. The work of separation parts the two without letting either relax.", "free_sheet": {"structure": "GaSe type", "lattice_A": [3.576, 3.576], "ionisation_energy_eV": 6.808, "electron_affinity_eV": 3.534}, "values": {"electron_barrier_eV": 1.655, "hole_barrier_eV": 1.619, "work_function_of_slab_underside_eV": 5.204, "work_function_of_bare_top_face_eV": 5.32, "vacuum_level_change_on_adding_sheet_eV": -0.133, "rigid_work_of_separation_J_per_m2": 0.25, "spacing_between_outer_planes_A": 3.329}, "cells": [{"contact_thickness": "2 layers", "contact_strains": [0.0208, 0.0208], "area_A2": 132.89, "weight": 0.205, "values": {"electron_barrier_eV": 1.569, "hole_barrier_eV": 1.705, "work_function_of_slab_underside_eV": 5.212, "work_function_of_bare_top_face_eV": 5.223, "vacuum_level_change_on_adding_sheet_eV": -0.122, "rigid_work_of_separation_J_per_m2": 0.243, "spacing_between_outer_planes_A": 3.33}, "largest_force_eV_per_A": 0.026, "structure_from_learned_potential": {"cell_A": [[0.0, 12.387, 0.0], [-10.728, -6.194, 0.0], [0.0, 0.0, 31.135]], "symbols": ["Ga", "Ga", "S", "S", "Ga", "Ga", "S", "S", "Ga", "Ga", "S", "S", "Ga", "Ga", "S", "S", "Ga", "Ga", "S", "S", "Ga", "Ga", "S", "S", "Ga", "Ga", "S", "S", "Ga", "Ga", "S", "S", "Ga", "Ga", "S", "S", "Ga", "Ga", "S", "S", "Ga", "Ga", "S", "S", "Ga", "Ga", "S", "S", "S", "S", "S", "S", "S", "S", "S", "S", "S", "S", "S", "S", "S", "Ta", "Ta", "Ta", "Ta", "Ta", "Ta", "Ta", "Ta", "Ta", "Ta", "Ta", "Ta", "Ta", "S", "S", "S", "S", "S", "S", "S", "S", "S", "S", "S", "S", "S", "S", "S", "S", "S", "S", "S", "S", "S", "S", "S", "S", "S", "S", "Ta", "Ta", "Ta", "Ta", "Ta", "Ta", "Ta", "Ta", "Ta", "Ta", "Ta", "Ta", "Ta", "S", "S", "S", "S", "S", "S", "S", "S", "S", "S", "S", "S", "S"], "positions_A": [[-13.226, 3.042, 23.052], [-13.227, 3.047, 20.603], [-13.231, 5.107, 24.134], [-13.231, 5.115, 19.529], [-9.654, 3.039, 23.051], [-9.657, 3.038, 20.601], [-9.652, 5.104, 24.135], [-9.653, 5.102, 19.525], [-11.439, 6.134, 23.055], [-11.439, 6.134, 20.608], [-11.444, 8.203, 24.131], [-11.442, 8.194, 19.531], [-13.229, 9.234, 23.045], [-13.233, 9.237, 20.595], [-13.231, 11.3, 24.126], [-13.23, 11.301, 19.518], [-7.865, 6.136, 23.051], [-7.864, 6.135, 20.601], [-7.866, 8.201, 24.135], [-7.862, 8.202, 19.53], [-9.653, 9.231, 23.053], [-9.655, 9.229, 20.605], [-9.657, 11.299, 24.132], [-9.663, 11.293, 19.532], [-11.442, 12.333, 23.049], [-11.448, 12.336, 20.6], [-11.442, 14.396, 24.135], [-11.446, 14.4, 19.518], [-4.289, 6.137, 23.043], [-4.293, 6.14, 20.591], [-4.288, 8.201, 24.128], [-4.287, 8.215, 19.527], [-6.077, 9.235, 23.056], [-6.077, 9.24, 20.606], [-6.08, 11.301, 24.134], [-6.086, 11.304, 19.531], [-7.868, 12.332, 23.054], [-7.874, 12.335, 20.604], [-7.868, 14.398, 24.135], [-7.877, 14.394, 19.514], [-4.291, 12.331, 23.052], [-4.295, 12.337, 20.603], [-4.293, 14.4, 24.125], [-4.302, 14.402, 19.526], [-6.085, 15.43, 23.047], [-6.091, 15.433, 20.596], [-6.076, 17.495, 24.13], [-6.08, 17.496, 19.511], [-0.068, -0.022, 16.257], [-0.848, 3.315, 16.243], [-3.257, 0.984, 16.293], [-5.767, -1.423, 16.02], [-8.241, -3.847, 16.047], [-1.675, 6.643, 16.23], [-4.07, 4.251, 16.283], [-6.611, 1.955, 16.061], [-9.137, -0.548, 16.111], [-2.48, 10.058, 16.178], [-4.898, 7.586, 16.09], [-7.417, 5.278, 16.068], [-9.957, 2.787, 16.168], [-1.378, 1.433, 14.678], [-2.199, 4.713, 14.682], [-4.4, 2.414, 14.68], [-7.3, 0.099, 14.726], [-9.805, -2.603, 14.668], [-2.801, 8.177, 14.708], [-5.241, 5.538, 14.637], [-8.215, 3.502, 14.709], [-10.626, 0.864, 14.645], [-3.691, -0.721, 14.674], [-6.164, -3.418, 14.567], [-9.062, 6.606, 14.679], [-0.517, 10.509, 14.679], [-1.884, -0.466, 13.136], [-2.673, 2.876, 13.102], [-5.221, 0.52, 13.266], [-7.704, -1.92, 13.292], [-10.206, -4.336, 13.075], [-3.486, 6.249, 13.2], [-6.04, 3.768, 13.289], [-8.569, 1.471, 13.222], [-0.253, 5.179, 13.166], [-4.3, 9.589, 13.218], [-6.848, 7.079, 13.285], [-9.387, 4.794, 13.072], [-1.042, 8.59, 13.127], [0.0, 0.0, 9.959], [-0.825, 3.335, 9.959], [-3.301, 0.953, 9.959], [-5.776, -1.429, 9.959], [-8.252, -3.812, 9.959], [-1.65, 6.67, 9.959], [-4.126, 4.288, 9.959], [-6.602, 1.906, 9.959], [-9.077, -0.476, 9.959], [-2.476, 10.005, 9.959], [-4.951, 7.623, 9.959], [-7.427, 5.241, 9.959], [-9.903, 2.859, 9.959], [-1.375, 1.429, 8.482], [-2.201, 4.764, 8.482], [-4.676, 2.382, 8.482], [-7.152, 0.0, 8.482], [-9.628, -2.382, 8.482], [-3.026, 8.099, 8.482], [-5.501, 5.717, 8.482], [-7.977, 3.335, 8.482], [-10.453, 0.953, 8.482], [-3.851, -0.953, 8.482], [-6.327, -3.335, 8.482], [-8.802, 6.67, 8.482], [-0.55, 10.482, 8.482], [-1.926, -0.476, 7.0], [-2.751, 2.859, 7.0], [-5.226, 0.476, 7.0], [-7.702, -1.906, 7.0], [-10.178, -4.288, 7.0], [-3.576, 6.194, 7.0], [-6.052, 3.812, 7.0], [-8.527, 1.429, 7.0], [-0.275, 5.241, 7.0], [-4.401, 9.529, 7.0], [-6.877, 7.147, 7.0], [-9.352, 4.764, 7.0], [-1.1, 8.576, 7.0]]}, "structure_after_dft": {"cell_A": [[0.0, 12.387, 0.0], [-10.728, -6.194, 0.0], [0.0, 0.0, 31.135]], "symbols": ["Ga", "Ga", "S", "S", "Ga", "Ga", "S", "S", "Ga", "Ga", "S", "S", "Ga", "Ga", "S", "S", "Ga", "Ga", "S", "S", "Ga", "Ga", "S", "S", "Ga", "Ga", "S", "S", "Ga", "Ga", "S", "S", "Ga", "Ga", "S", "S", "Ga", "Ga", "S", "S", "Ga", "Ga", "S", "S", "Ga", "Ga", "S", "S", "S", "S", "S", "S", "S", "S", "S", "S", "S", "S", "S", "S", "S", "Ta", "Ta", "Ta", "Ta", "Ta", "Ta", "Ta", "Ta", "Ta", "Ta", "Ta", "Ta", "Ta", "S", "S", "S", "S", "S", "S", "S", "S", "S", "S", "S", "S", "S", "S", "S", "S", "S", "S", "S", "S", "S", "S", "S", "S", "S", "S", "Ta", "Ta", "Ta", "Ta", "Ta", "Ta", "Ta", "Ta", "Ta", "Ta", "Ta", "Ta", "Ta", "S", "S", "S", "S", "S", "S", "S", "S", "S", "S", "S", "S", "S"], "positions_A": [[-13.226, 3.035, 22.943], [-13.224, 3.04, 20.506], [-13.23, 5.101, 24.016], [-13.229, 5.112, 19.446], [-9.656, 3.035, 22.937], [-9.659, 3.032, 20.497], [-9.652, 5.094, 24.023], [-9.648, 5.094, 19.422], [-11.436, 6.129, 22.946], [-11.431, 6.127, 20.509], [-11.448, 8.195, 24.017], [-11.436, 8.186, 19.432], [-13.23, 9.228, 22.932], [-13.23, 9.229, 20.492], [-13.23, 11.292, 24.007], [-13.225, 11.292, 19.414], [-7.865, 6.123, 22.945], [-7.86, 6.115, 20.508], [-7.865, 8.192, 24.016], [-7.855, 8.19, 19.465], [-9.657, 9.227, 22.95], [-9.657, 9.223, 20.516], [-9.658, 11.294, 24.018], [-9.659, 11.282, 19.437], [-11.443, 12.327, 22.936], [-11.447, 12.328, 20.497], [-11.44, 14.388, 24.017], [-11.446, 14.392, 19.418], [-4.288, 6.132, 22.931], [-4.286, 6.132, 20.49], [-4.284, 8.192, 24.019], [-4.283, 8.208, 19.432], [-6.072, 9.23, 22.954], [-6.066, 9.232, 20.521], [-6.08, 11.298, 24.022], [-6.081, 11.297, 19.449], [-7.87, 12.327, 22.945], [-7.875, 12.328, 20.508], [-7.867, 14.394, 24.014], [-7.875, 14.386, 19.421], [-4.292, 12.33, 22.947], [-4.292, 12.337, 20.512], [-4.292, 14.398, 24.012], [-4.297, 14.394, 19.423], [-6.081, 15.424, 22.933], [-6.085, 15.425, 20.493], [-6.072, 17.485, 24.013], [-6.074, 17.488, 19.415], [-0.072, 0.013, 16.213], [-0.841, 3.312, 16.175], [-3.234, 0.917, 16.222], [-5.757, -1.473, 16.01], [-8.332, -3.817, 16.121], [-1.686, 6.666, 16.05], [-4.076, 4.235, 16.173], [-6.558, 1.96, 16.03], [-9.015, -0.513, 16.041], [-2.468, 10.027, 16.216], [-4.974, 7.623, 15.992], [-7.452, 5.277, 15.993], [-9.966, 2.814, 16.083], [-1.379, 1.431, 14.618], [-2.137, 4.649, 14.605], [-4.395, 2.296, 14.625], [-6.913, 0.107, 14.637], [-9.788, -2.437, 14.594], [-2.997, 8.364, 14.595], [-5.268, 5.566, 14.59], [-8.217, 3.464, 14.649], [-10.496, 0.685, 14.63], [-3.7, -0.889, 14.626], [-6.569, -3.446, 14.554], [-9.087, 6.738, 14.612], [-0.624, 10.598, 14.636], [-1.907, -0.449, 13.06], [-2.689, 2.846, 13.03], [-5.147, 0.491, 13.076], [-7.726, -1.874, 13.175], [-10.248, -4.266, 13.022], [-3.521, 6.228, 13.159], [-6.036, 3.764, 13.242], [-8.525, 1.425, 13.217], [-0.302, 5.209, 13.013], [-4.452, 9.564, 13.162], [-6.921, 7.069, 13.19], [-9.41, 4.8, 13.075], [-1.074, 8.578, 13.187], [0.0, 0.0, 10.175], [-0.825, 3.335, 10.175], [-3.301, 0.953, 10.175], [-5.776, -1.429, 10.175], [-8.252, -3.812, 10.175], [-1.65, 6.67, 10.175], [-4.126, 4.288, 10.175], [-6.602, 1.906, 10.175], [-9.077, -0.476, 10.175], [-2.476, 10.005, 10.175], [-4.951, 7.623, 10.175], [-7.427, 5.241, 10.175], [-9.903, 2.859, 10.175], [-1.375, 1.429, 8.687], [-2.201, 4.764, 8.687], [-4.676, 2.382, 8.687], [-7.152, 0.0, 8.687], [-9.628, -2.382, 8.687], [-3.026, 8.099, 8.687], [-5.501, 5.717, 8.687], [-7.977, 3.335, 8.687], [-10.453, 0.953, 8.687], [-3.851, -0.953, 8.687], [-6.327, -3.335, 8.687], [-8.802, 6.67, 8.687], [-0.55, 10.482, 8.687], [-1.926, -0.476, 7.195], [-2.751, 2.859, 7.195], [-5.226, 0.476, 7.195], [-7.702, -1.906, 7.195], [-10.178, -4.288, 7.195], [-3.576, 6.194, 7.195], [-6.052, 3.812, 7.195], [-8.527, 1.429, 7.195], [-0.275, 5.241, 7.195], [-4.401, 9.529, 7.195], [-6.877, 7.147, 7.195], [-9.352, 4.764, 7.195], [-1.1, 8.576, 7.195]]}}, {"contact_thickness": "2 layers", "contact_strains": [0.033, -0.0437], "area_A2": 155.04, "weight": 0.795, "values": {"electron_barrier_eV": 1.678, "hole_barrier_eV": 1.597, "work_function_of_slab_underside_eV": 5.202, "work_function_of_bare_top_face_eV": 5.345, "vacuum_level_change_on_adding_sheet_eV": -0.135, "rigid_work_of_separation_J_per_m2": 0.251, "spacing_between_outer_planes_A": 3.328}, "largest_force_eV_per_A": 0.015, "structure_from_learned_potential": {"cell_A": [[-10.728, -6.194, 0.0], [3.576, -12.387, 0.0], [0.0, 0.0, 31.275]], "symbols": ["Ga", "Ga", "S", "S", "Ga", "Ga", "S", "S", "Ga", "Ga", "S", "S", "Ga", "Ga", "S", "S", "Ga", "Ga", "S", "S", "Ga", "Ga", "S", "S", "Ga", "Ga", "S", "S", "Ga", "Ga", "S", "S", "Ga", "Ga", "S", "S", "Ga", "Ga", "S", "S", "Ga", "Ga", "S", "S", "Ga", "Ga", "S", "S", "Ga", "Ga", "S", "S", "Ga", "Ga", "S", "S", "S", "S", "S", "S", "S", "S", "S", "S", "S", "S", "S", "S", "S", "S", "S", "S", "Ta", "Ta", "Ta", "Ta", "Ta", "Ta", "Ta", "Ta", "Ta", "Ta", "Ta", "Ta", "Ta", "Ta", "Ta", "Ta", "S", "S", "S", "S", "S", "S", "S", "S", "S", "S", "S", "S", "S", "S", "S", "S", "S", "S", "S", "S", "S", "S", "S", "S", "S", "S", "S", "S", "S", "S", "S", "S", "Ta", "Ta", "Ta", "Ta", "Ta", "Ta", "Ta", "Ta", "Ta", "Ta", "Ta", "Ta", "Ta", "Ta", "Ta", "Ta", "S", "S", "S", "S", "S", "S", "S", "S", "S", "S", "S", "S", "S", "S", "S", "S"], "positions_A": [[-7.841, -30.44, 23.192], [-7.841, -30.437, 20.745], [-7.847, -28.37, 24.265], [-7.844, -28.381, 19.657], [-9.632, -27.342, 23.175], [-9.637, -27.34, 20.723], [-9.633, -25.278, 24.26], [-9.635, -25.278, 19.645], [-11.417, -24.244, 23.177], [-11.421, -24.242, 20.726], [-11.418, -22.182, 24.268], [-11.417, -22.166, 19.666], [-6.055, -27.345, 23.186], [-6.056, -27.348, 20.736], [-6.057, -25.278, 24.263], [-6.065, -25.286, 19.658], [-7.844, -24.246, 23.183], [-7.85, -24.249, 20.734], [-7.84, -22.182, 24.269], [-7.847, -22.181, 19.662], [-9.627, -21.149, 23.193], [-9.627, -21.147, 20.746], [-9.629, -19.082, 24.275], [-9.624, -19.082, 19.675], [-2.477, -27.34, 23.19], [-2.476, -27.335, 20.741], [-2.482, -25.272, 24.266], [-2.489, -25.27, 19.664], [-4.271, -24.243, 23.183], [-4.28, -24.24, 20.733], [-4.265, -22.177, 24.263], [-4.28, -22.178, 19.645], [-6.054, -21.147, 23.186], [-6.056, -21.146, 20.736], [-6.048, -19.082, 24.27], [-6.049, -19.08, 19.659], [-7.838, -18.054, 23.194], [-7.833, -18.054, 20.747], [-7.842, -15.985, 24.269], [-7.835, -15.992, 19.669], [-0.693, -24.242, 23.186], [-0.699, -24.235, 20.737], [-0.695, -22.172, 24.257], [-0.703, -22.176, 19.647], [-2.483, -21.144, 23.173], [-2.49, -21.142, 20.721], [-2.477, -19.082, 24.26], [-2.479, -19.075, 19.641], [-4.263, -18.048, 23.183], [-4.262, -18.045, 20.731], [-4.265, -15.984, 24.268], [-4.259, -15.972, 19.664], [-2.475, -14.95, 23.192], [-2.475, -14.942, 20.744], [-2.482, -12.884, 24.271], [-2.482, -12.876, 19.668], [-7.495, -7.039, 16.255], [-5.029, -4.71, 16.326], [-2.617, -2.388, 16.404], [-0.153, -0.073, 16.292], [-6.625, -10.113, 16.238], [-4.134, -7.799, 16.337], [-1.71, -5.473, 16.297], [0.712, -3.15, 16.282], [-5.682, -13.215, 16.176], [-3.229, -10.907, 16.304], [-0.798, -8.598, 16.284], [1.638, -6.254, 16.192], [-4.773, -16.325, 16.193], [-2.323, -14.012, 16.324], [0.075, -11.698, 16.393], [2.561, -9.369, 16.203], [-5.936, -8.249, 14.749], [-3.642, -5.985, 14.753], [-1.312, -3.583, 14.771], [-9.42, -7.523, 14.754], [-5.062, -11.228, 14.765], [-2.755, -9.051, 14.762], [-0.43, -6.794, 14.749], [-8.582, -10.516, 14.736], [-4.07, -14.45, 14.749], [-1.725, -12.188, 14.772], [0.56, -10.007, 14.759], [-7.619, -13.722, 14.72], [-6.767, -5.282, 14.753], [-4.408, -2.885, 14.772], [1.423, -12.991, 14.791], [-6.669, -16.926, 14.75], [-5.453, -6.473, 13.14], [-3.046, -4.161, 13.195], [-0.603, -1.821, 13.273], [-8.788, -5.71, 13.236], [-4.569, -9.533, 13.155], [-2.174, -7.25, 13.185], [0.258, -4.92, 13.298], [-7.929, -8.769, 13.235], [-3.685, -12.63, 13.244], [-1.265, -10.345, 13.229], [1.171, -8.043, 13.301], [-7.053, -11.852, 13.287], [-2.775, -15.775, 13.231], [-0.366, -13.453, 13.199], [2.109, -11.143, 13.279], [-6.127, -14.992, 13.288], [-7.375, -6.968, 10.05], [-4.917, -4.645, 10.05], [-2.458, -2.323, 10.05], [0.0, 0.0, 10.05], [-6.481, -10.065, 10.05], [-4.023, -7.742, 10.05], [-1.564, -5.42, 10.05], [0.894, -3.097, 10.05], [-5.587, -13.162, 10.05], [-3.129, -10.839, 10.05], [-0.67, -8.516, 10.05], [1.788, -6.194, 10.05], [-4.693, -16.258, 10.05], [-2.235, -13.936, 10.05], [0.224, -11.613, 10.05], [2.682, -9.29, 10.05], [-5.96, -8.258, 8.528], [-3.501, -5.936, 8.528], [-1.043, -3.613, 8.528], [-9.312, -7.484, 8.528], [-5.066, -11.355, 8.528], [-2.607, -9.032, 8.528], [-0.149, -6.71, 8.528], [-8.418, -10.581, 8.528], [-4.172, -14.452, 8.528], [-1.714, -12.129, 8.528], [0.745, -9.807, 8.528], [-7.524, -13.678, 8.528], [-6.854, -5.161, 8.528], [-4.395, -2.839, 8.528], [1.639, -12.904, 8.528], [-6.63, -16.775, 8.528], [-5.438, -6.452, 7.0], [-2.98, -4.129, 7.0], [-0.522, -1.806, 7.0], [-8.791, -5.678, 7.0], [-4.544, -9.549, 7.0], [-2.086, -7.226, 7.0], [0.372, -4.903, 7.0], [-7.897, -8.774, 7.0], [-3.65, -12.645, 7.0], [-1.192, -10.323, 7.0], [1.266, -8.0, 7.0], [-7.003, -11.871, 7.0], [-2.756, -15.742, 7.0], [-0.298, -13.42, 7.0], [2.16, -11.097, 7.0], [-6.109, -14.968, 7.0]]}, "structure_after_dft": {"cell_A": [[-10.728, -6.194, 0.0], [3.576, -12.387, 0.0], [0.0, 0.0, 31.275]], "symbols": ["Ga", "Ga", "S", "S", "Ga", "Ga", "S", "S", "Ga", "Ga", "S", "S", "Ga", "Ga", "S", "S", "Ga", "Ga", "S", "S", "Ga", "Ga", "S", "S", "Ga", "Ga", "S", "S", "Ga", "Ga", "S", "S", "Ga", "Ga", "S", "S", "Ga", "Ga", "S", "S", "Ga", "Ga", "S", "S", "Ga", "Ga", "S", "S", "Ga", "Ga", "S", "S", "Ga", "Ga", "S", "S", "S", "S", "S", "S", "S", "S", "S", "S", "S", "S", "S", "S", "S", "S", "S", "S", "Ta", "Ta", "Ta", "Ta", "Ta", "Ta", "Ta", "Ta", "Ta", "Ta", "Ta", "Ta", "Ta", "Ta", "Ta", "Ta", "S", "S", "S", "S", "S", "S", "S", "S", "S", "S", "S", "S", "S", "S", "S", "S", "S", "S", "S", "S", "S", "S", "S", "S", "S", "S", "S", "S", "S", "S", "S", "S", "Ta", "Ta", "Ta", "Ta", "Ta", "Ta", "Ta", "Ta", "Ta", "Ta", "Ta", "Ta", "Ta", "Ta", "Ta", "Ta", "S", "S", "S", "S", "S", "S", "S", "S", "S", "S", "S", "S", "S", "S", "S", "S"], "positions_A": [[-7.869, -30.42, 23.085], [-7.864, -30.422, 20.649], [-7.879, -28.352, 24.154], [-7.869, -28.362, 19.575], [-9.664, -27.321, 23.07], [-9.666, -27.321, 20.631], [-9.666, -25.256, 24.143], [-9.662, -25.263, 19.546], [-11.448, -24.222, 23.06], [-11.447, -24.22, 20.618], [-11.448, -22.163, 24.147], [-11.449, -22.149, 19.552], [-6.087, -27.321, 23.088], [-6.087, -27.323, 20.653], [-6.092, -25.254, 24.156], [-6.092, -25.264, 19.573], [-7.878, -24.224, 23.072], [-7.883, -24.227, 20.634], [-7.875, -22.16, 24.149], [-7.884, -22.162, 19.562], [-9.662, -21.126, 23.076], [-9.664, -21.126, 20.638], [-9.658, -19.065, 24.16], [-9.652, -19.062, 19.566], [-2.506, -27.318, 23.089], [-2.502, -27.314, 20.656], [-2.512, -25.25, 24.157], [-2.516, -25.248, 19.587], [-4.304, -24.221, 23.083], [-4.31, -24.219, 20.648], [-4.299, -22.152, 24.147], [-4.314, -22.157, 19.567], [-6.09, -21.124, 23.075], [-6.097, -21.125, 20.637], [-6.077, -19.061, 24.152], [-6.079, -19.06, 19.561], [-7.87, -18.034, 23.084], [-7.865, -18.038, 20.648], [-7.872, -15.967, 24.157], [-7.865, -15.967, 19.594], [-0.722, -24.22, 23.083], [-0.722, -24.214, 20.647], [-0.726, -22.152, 24.148], [-0.731, -22.158, 19.559], [-2.513, -21.123, 23.066], [-2.518, -21.12, 20.626], [-2.505, -19.059, 24.14], [-2.507, -19.057, 19.543], [-4.294, -18.028, 23.068], [-4.29, -18.025, 20.629], [-4.291, -15.967, 24.152], [-4.293, -15.951, 19.57], [-2.506, -14.93, 23.077], [-2.502, -14.925, 20.64], [-2.51, -12.868, 24.156], [-2.508, -12.855, 19.575], [-7.572, -7.152, 16.285], [-5.059, -4.81, 16.145], [-2.69, -2.416, 16.301], [-0.22, -0.151, 16.286], [-6.698, -10.212, 16.306], [-4.184, -7.93, 16.293], [-1.7, -5.562, 16.146], [0.672, -3.209, 16.302], [-5.766, -13.298, 16.171], [-3.347, -10.99, 16.315], [-0.812, -8.689, 16.246], [1.657, -6.34, 16.128], [-4.824, -16.428, 16.121], [-2.435, -14.044, 16.257], [-0.003, -11.755, 16.321], [2.541, -9.478, 16.187], [-6.065, -8.395, 14.732], [-3.578, -6.252, 14.722], [-1.257, -3.53, 14.747], [-9.47, -7.527, 14.728], [-5.227, -11.282, 14.73], [-2.72, -9.226, 14.722], [-0.208, -6.979, 14.71], [-8.601, -10.482, 14.736], [-4.253, -14.501, 14.695], [-1.871, -12.085, 14.736], [0.599, -10.06, 14.686], [-7.594, -13.94, 14.667], [-6.937, -5.493, 14.701], [-4.574, -2.83, 14.721], [1.447, -12.903, 14.73], [-6.731, -17.056, 14.678], [-5.461, -6.561, 13.141], [-3.088, -4.221, 13.29], [-0.644, -1.844, 13.191], [-8.826, -5.776, 13.12], [-4.612, -9.603, 13.15], [-2.127, -7.341, 13.162], [0.246, -4.961, 13.309], [-7.984, -8.814, 13.175], [-3.775, -12.682, 13.211], [-1.264, -10.392, 13.122], [1.205, -8.124, 13.151], [-7.133, -11.928, 13.29], [-2.839, -15.859, 13.233], [-0.434, -13.468, 13.2], [2.093, -11.185, 13.124], [-6.152, -15.097, 13.16], [-7.375, -6.968, 10.239], [-4.917, -4.645, 10.239], [-2.458, -2.323, 10.239], [0.0, 0.0, 10.239], [-6.481, -10.065, 10.239], [-4.023, -7.742, 10.239], [-1.564, -5.42, 10.239], [0.894, -3.097, 10.239], [-5.587, -13.162, 10.239], [-3.129, -10.839, 10.239], [-0.67, -8.516, 10.239], [1.788, -6.194, 10.239], [-4.693, -16.258, 10.239], [-2.235, -13.936, 10.239], [0.224, -11.613, 10.239], [2.682, -9.29, 10.239], [-5.96, -8.258, 8.712], [-3.501, -5.936, 8.712], [-1.043, -3.613, 8.712], [-9.312, -7.484, 8.712], [-5.066, -11.355, 8.712], [-2.607, -9.032, 8.712], [-0.149, -6.71, 8.712], [-8.418, -10.581, 8.712], [-4.172, -14.452, 8.712], [-1.714, -12.129, 8.712], [0.745, -9.807, 8.712], [-7.524, -13.678, 8.712], [-6.854, -5.161, 8.712], [-4.395, -2.839, 8.712], [1.639, -12.904, 8.712], [-6.63, -16.775, 8.712], [-5.438, -6.452, 7.181], [-2.98, -4.129, 7.181], [-0.522, -1.806, 7.181], [-8.791, -5.678, 7.181], [-4.544, -9.549, 7.181], [-2.086, -7.226, 7.181], [0.372, -4.903, 7.181], [-7.897, -8.774, 7.181], [-3.65, -12.645, 7.181], [-1.192, -10.323, 7.181], [1.266, -8.0, 7.181], [-7.003, -11.871, 7.181], [-2.756, -15.742, 7.181], [-0.298, -13.42, 7.181], [2.16, -11.097, 7.181], [-6.109, -14.968, 7.181]]}}], "notes_on_the_results": {"notes": ["in the first cell, the contact's top layer has distorted, by up to 0.30 Å, as in a charge density wave that fits this cell or by the sheet's pull, while the slab's bottom was held flat, so the barriers include any change that this makes in the contact", "in the second cell, the contact's top layer has distorted, by up to 0.22 Å, as in a charge density wave that fits this cell or by the sheet's pull, while the slab's bottom was held flat, so the barriers include any change that this makes in the contact"]}, "run_times": ["starting structure from the learned potential PET-MAD, 2 runs (126 to 152 atoms): 106 to 115 s each on 16 vCPUs (AMD EPYC).", "r²SCAN+rVV10 relaxation in our DFT code, 2 runs (126 to 152 atoms): 1,510 to 1,950 s each on 60 vCPUs (AMD EPYC).", "r²SCAN+rVV10 single point in our DFT code, 2 runs (126 to 152 atoms): 160 to 189 s each on 60 vCPUs (AMD EPYC, Intel Xeon).", "r²SCAN+rVV10 single points on the whole and its two parts in our DFT code, 2 runs (126 to 152 atoms): 182 to 196 s each on 60 vCPUs (AMD EPYC).", "single point in r²SCAN+rVV10, in our DFT code, 2 runs (78 to 96 atoms): 196 to 775 s each on 16 vCPUs (Intel Xeon)."]}